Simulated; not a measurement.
{"formula": "C10H18O2", "space_group": "C2", "property": "effective masses", "method": {"name": "r²SCAN+rVV10 without spin–orbit coupling or phonons, as the bare bands' conductivity masses, averaged over each edge's carriers at 300 K", "program": "The DFT code and BoltzTraP2 26.3.1"}, "notes": ["A carrier's mass is the harmonic mean over directions.", "The distance to the next band is the least at one k-point, among the states within 0.1 eV of the edge.", "A density-of-states mass gives the effective density of states at 300 K, and can lie under the conductivity mass where a band isn't parabolic.", "Values are capped at 50 mₑ. A heavier mass is only rough, and the interpolation's noise can make it far too light.", "Coordinates of k are in the reciprocal axes of the conventional cell.", "The remaining notes are on the crystal's structure and ground state.", "In a crystal of molecules, the gap in r²SCAN+rVV10 was typically 35 to 45% narrower than by G₀W₀ in our tests."], "caution": "Some of these results are doubtful; see the notes after them.", "values": {"electron_mass_mₑ": 5.4, "electron_masses_by_direction_mₑ": {"at 5° from c": 2.4, "at 5° from the normal to the bc plane": 11, "along b": 18}, "electron_density_of_states_mass_mₑ": 5.3, "effective_density_of_conduction_states_at_300_K_per_cm3": 3e+20, "conduction_bottom_at": "zone-boundary point k = (0, 0, 0.5)", "distance_to_the_next_conduction_band_eV": 0.03, "hole_mass_mₑ": 19, "hole_masses_by_direction_mₑ": {"at 20° from [101]": 9.1, "along b": 26, "at 18° from [10−1]": "over 50"}, "hole_density_of_states_mass_mₑ": 16, "effective_density_of_valence_states_at_300_K_per_cm3": 1.6e+21, "valence_top_at": "near k = (0.75, 0.42, −0.42)", "distance_to_the_next_valence_band_eV": 0.16}, "structure": {"cell": {"a": 18.263, "b": 5.748, "c": 8.977, "beta": 95.57}, "sites": [["C", "4c", 0.0457, 0, 0.2147], ["C", "4c", 0.0986, 0.5215, 0.612], ["C", "4c", 0.1012, 0.6212, 0.4583], ["C", "4c", 0.1123, 0.8848, 0.4647], ["C", "4c", 0.1145, 0.5312, 0.8904], ["C", "4c", 0.1189, 0.9996, 0.3122], ["C", "4c", 0.1228, 0.6307, 0.7389], ["C", "4c", 0.158, 0.8691, 0.7361], ["C", "4c", 0.1768, 0.9367, 0.5809], ["C", "4c", 0.1793, 0.8937, 0.2277], ["H", "4c", 0.004, 0.095, 0.2698], ["H", "4c", 0.0252, 0.8232, 0.193], ["H", "4c", 0.0515, 0.0833, 0.1073], ["H", "4c", 0.0504, 0.5759, 0.3891], ["H", "4c", 0.0629, 0.9594, 0.5075], ["H", "4c", 0.0736, 0.3503, 0.6195], ["H", "4c", 0.0835, 0.3686, 0.8826], ["H", "4c", 0.0857, 0.6545, 0.9574], ["H", "4c", 0.119, 0.9964, 0.775], ["H", "4c", 0.1347, 0.1815, 0.3344], ["H", "4c", 0.1462, 0.5403, 0.404], ["H", "4c", 0.1677, 0.4973, 0.9531], ["H", "4c", 0.1655, 0.7164, 0.1914], ["H", "4c", 0.1915, 0.1211, 0.5808], ["H", "4c", 0.2101, 0.9284, 0.9372], ["H", "4c", 0.2255, 0.8371, 0.5566], ["H", "4c", 0.2202, 0.1613, 0.1264], ["H", "4c", 0.2316, 0.886, 0.2986], ["O", "4c", 0.1887, 0.0256, 0.0963], ["O", "4c", 0.2238, 0.883, 0.8367]], "relaxed_in": "r²SCAN+rVV10", "starting_structure": "a measured one from the Crystallography Open Database"}, "ground_state": {"method": "r²SCAN+rVV10", "program": "dft", "energy_above_hull_meV_per_atom": 111, "magnetic_order": "none"}, "notes_on_the_results": {"notes": ["Holes, whose edge lies at a point near k = (0.75, 0.42, −0.42): 9.07 mₑ at 20° from [101], 25.5 along b and 150 at 18° from [10−1], with a harmonic mean of 19.2. Their density-of-states mass, with all bands and valleys, is 16.0 mₑ. At the edge's own wavevector, the next band lies 0.28 eV lower. Among the states within 0.1 eV of the edge, that vertical distance falls to about 0.16 eV.", "HSE06 puts the valence top at zone-boundary point k = (0.5, 0.5, −0.5), so the holes' masses may differ from these.", "The remaining notes are on the crystal's structure and ground state.", "Its volume ends 5% smaller than in the measured structure from which it began. The calculation leaves out thermal and zero-point expansion."], "on_the_method": {"known_error": "We have no test on crystals of molecules or on bands as narrow as its electrons' and holes', whose masses depend strongly on the functional, and whose real carriers often hop as small polarons."}}, "run_times": {"this_property": ["r²SCAN+rVV10 single point with band energies, 6 runs (60 atoms, 24 k-points): from 9 s (bands at 1 k-point) to 1.9 min (bands at 320 k-points) on 16 vCPUs (Intel Xeon), summing to 5.9 min.", "BoltzTraP2, band interpolation and Boltzmann transport (60 atoms, 4 bands, 300 irreducible k-points): 3 s on 4 vCPUs (Intel Xeon).", "Together these used 95 vCPU-minutes."]}}